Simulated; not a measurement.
{"fragment": "CH3", "formula": "CH3", "covered_by": "I*, 7 in the cell, or 6.3 a nm²", "face": "Mo(321)", "about": "Part of a network of reactions for the thermal atomic layer deposition of Mo on itself. The slab was cut from the crystal at rev-vdW-DF2's lattice (a = 3.149 Å), and is 8.2 Å thick, with its lowest 45% of atoms held. It has narrow (110) terraces, between close-packed steps. In rev-vdW-DF2's tests of this slab with Cl, CO and an adatom, a finer k-mesh than the energies' moved an energy of adsorption by up to 0.02 eV (0.9%), a wider cell (where the site was the same) by 0.010 eV (0.5%), and more held layers by 0.007 eV (0.4%), where the percentages are of those energies' mean size.", "method": "Plane-wave PAW DFT in our DFT code. rev-vdW-DF2 made the structures and vibrations, from starts that learned potentials proposed, and r²SCAN+rVV10, optB88-vdW and RPBE are single points on those structures. optB88-vdW is close kin to rev-vdW-DF2, so their agreement shows little. RPBE has no dispersion, so it binds large fragments too weakly, to the slab and to each other. A star marks what is adsorbed. Energies are electronic, with no zero-point energy unless they say so. PET-MAD ran with D3 dispersion. The slab is Mo66, with its lowest 30 atoms held, in a cell of 1.11 nm² by 25 Å, with a dipole correction. Its k-mesh is 2×2 shifted for structures and 3×3 for energies, which are extrapolated from a Gaussian smearing of 0.2 eV. Each energy had a search for lower electronic states. rev-vdW-DF2's also tested for a magnet, and the other methods have spin only where it found one. In a bond or a structure the slab's atoms are marked (s) and the layer's (l), and z is from the slab's highest atom under the layer alone. Atoms count as bonded within 1.22 times the sum of their covalent radii plus 0.1 Å, and hollows of different stacking aren't told apart. Wavenumbers are with the slab held still, so by the reduced mass the stretch of a bond to one of its atoms is too low, by up to about half where that atom is much the lighter. The layer is held still too, so the stretch of a heavy atom's bond to one of its light atoms can be several times too low. The layer's copies are spectators, and whatever the equation names is added to them. Every structure has that same count, which stay whole on the slab but are arranged anew, and its energy is taken against the layer alone, as its own search arranged it, which needn't be the lowest way. What is added can squeeze the spectators into the rest of a small cell, which can cost more than on a wide face at this coverage. Only a metal atom that is added, bare or in a complex, may bond to spectators, and not if one of its ligands is their like. Any other bond to one counts as another species, and so as another step. Whether such a layer would form, or last at a process's temperature, isn't tested here.", "the_layer_alone_in_rev-vdW-DF2": {"copies_by_their_bonds": {"I to 3 Mo": 3, "I to 2 Mo": 3, "I to 5 Mo": 1}}, "known_errors": ["Against 9 binding energies of H, O and small molecules on Ru, Rh and Ir, derived from measurements, the mean absolute error was 0.33 eV (29% of the mean size) in rev-vdW-DF2, 0.49 (43%) in r²SCAN+rVV10, 0.33 (29%) in optB88-vdW and 0.29 (25%) in RPBE. In rev-vdW-DF2, all of them were too strong. RPBE's error is mostly that of NH₃ and two alkanes, which it binds too weakly or not at all. In rev-vdW-DF2, 7 differences between them of over 0.2 eV (0.61 on average) were 25% off, and 100% had the right sign. So rev-vdW-DF2 missed our pass mark (0.2 eV and 25%, with differences under 50% off and 85% right in sign). Trends between faces are barely tested. No measured case had a halogen, a precursor or a large ligand, or was on Mo or a compound.", "That check is of clean faces. Among spectators only two values were checked, water's binding among O on Ru and CO's barrier to burning among O on Rh (with 0.44 of a layer, against the measured 0.5), and the mean absolute error was 0.18 eV (20% of the mean size) in rev-vdW-DF2, 0.33 (37%) in r²SCAN+rVV10, 0.18 (21%) in optB88-vdW and 0.27 (30%) in RPBE. These are too few for a pass.", "A lower arrangement may exist. A fragment that is no step's reactant has seldom had such a start.", "Of 161 random states and tops on covered faces, a search twice as long from another seed found one lower by over 0.1 eV for 29 (18%), by 1.12 eV at most, and only a higher one for 25. It found one for 1 of the 2 that had none.", "In 14 random cases with no spin in the narrower cells, VASP's r²SCAN+rVV10 gave the saddles' heights over their two ends within 0.008 eV of this program's on average (1.0% of their mean size), and 0.04 eV at worst."], "search": "The learned potential PET-MAD relaxed 68 starts, and then 32 changes to the lowest. One more had DFT's state on the clean face, held while the spectators settled. Some were set aside, as it bonded to a spectator (11 starts). Another learned potential relaxed the lowest again. DFT relaxed 6 of the proposed structures.", "reaction": "CH3(g) → CH3*", "its_energy_eV": {"covered": {"rev-vdW-DF2": -2.13, "r²SCAN+rVV10": -2.1, "optB88-vdW": -2.09, "RPBE": -1.48, "range": "0.65 eV, 33% of their mean size (0.04 eV without RPBE)", "signs": "agree"}, "clean": {"rev-vdW-DF2": -2.82, "r²SCAN+rVV10": -2.82, "optB88-vdW": -2.76, "RPBE": -2.34}}, "rise_from_the_clean_face_eV": {"rev-vdW-DF2": 0.68, "r²SCAN+rVV10": 0.73, "optB88-vdW": 0.67, "RPBE": 0.87, "range": "0.20 eV, 27% of their mean size (0.06 eV without RPBE)", "signs": "agree"}, "in_rev-vdW-DF2": {"bonded": "C to 2 Mo; H to 1 Mo", "bonded_on_the_clean_face": "C to 2 Mo", "bonds_to_the_slab_Å": {"C1–Mo(s)": [2.3, 2.35], "H4–Mo(s)": [2.14]}, "own_bonds_Å": {"C1–H2": 1.1, "C1–H3": 1.1, "C1–H4": 1.13}, "bader_charge_e": -0.45, "bader_charges_e": {"C1": -0.47, "H2": 0.01, "H3": 0.03, "H4": -0.02}, "work_function_eV": {"the_layer_alone": 4.52, "with_it": 4.63}, "wavenumbers_cm-1": "173 242 312 423 569 654 1213 1308 1392 2656 2953 3017", "to_the_nearest_spectators_Å": ["H4–I(l) 3.15", "C1–I(l) 3.51", "C1–I(l) 3.62"], "structure_Å": "C1 0.00 0.00 1.89; H2 0.67 0.48 2.62; H3 -0.29 -1.00 2.24; H4 -0.97 0.57 1.97; Mo(s) 1.28 -0.77 0.07; Mo(s) -0.54 1.10 -0.05; I(l) -3.21 2.70 2.61; I(l) 2.42 -2.48 2.46; I(l) 3.45 0.88 1.23"}, "run_times": ["a search for a fragment's layers with the learned potential PET-MAD (78 atoms): 1,413 s on 16 vCPUs (AMD EPYC).", "anneals by molecular dynamics, and relaxations with a learned potential, and not DFT (73 atoms): 92 s on one shared H100.", "relaxations with a learned potential, and not DFT, 2 runs (73 to 77 atoms): 1 to 2 s each on one shared H100.", "rev-vdW-DF2 relaxation of a slab in our DFT code, 11 runs (73 to 77 atoms): 109 to 315 s each on 16 vCPUs (AMD EPYC, Intel Xeon).", "rev-vdW-DF2 single point on a slab in our DFT code, with a search for lower electronic states, 3 runs (73 to 77 atoms): 36 to 488 s each on 16 vCPUs (AMD EPYC, Intel Xeon).", "a search for a fragment's poses with the learned potential PET-MAD (70 atoms): 120 s on 16 vCPUs (Intel Xeon).", "a search for a fragment's poses among spectators with the learned potential PET-MAD (77 atoms): 240 s on 16 vCPUs (Intel Xeon).", "a search for spectators' places around a held fragment with the learned potential PET-MAD (77 atoms): 111 s on 16 vCPUs (Intel Xeon).", "r²SCAN+rVV10 single point on a slab in our DFT code, with a search for lower electronic states, 2 runs (73 to 77 atoms): 234 to 331 s each on 16 vCPUs (AMD EPYC, Intel Xeon).", "optB88-vdW single point on a slab in our DFT code, with a search for lower electronic states, 2 runs (73 to 77 atoms): 87 to 198 s each on 16 vCPUs (AMD EPYC, Intel Xeon).", "RPBE single point on a slab in our DFT code, with a search for lower electronic states, 2 runs (73 to 77 atoms): 60 to 97 s each on 16 vCPUs (AMD EPYC, Intel Xeon).", "rev-vdW-DF2 force constants of an adsorbate by finite differences in our DFT code (77 atoms): 515 s on 16 vCPUs (Intel Xeon)."]}